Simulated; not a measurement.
{"formula": "BaBr2", "space_group": "Pnma", "property": "the gap in a hybrid made for molecules, with unscreened exchange at long range", "method": {"name": "a long-range corrected hybrid, starting from the crystal as relaxed in r²SCAN+rVV10", "program": "dft", "settings": {"hybrid": "CAM-B3LYP"}, "run_in": "CAM-B3LYP", "as_run": ["The DFT code calculated the crystal as relaxed in r²SCAN+rVV10, with no atom moved, in CAM-B3LYP, which has 19% exact exchange at short range and 65% at long range, with parameters fitted to molecules."], "in_general": "CAM-B3LYP (Yanai et al., 2004) and LC-ωPBE (Vydrov and Scuseria, 2006) lack a crystal's screening. Spin–orbit coupling and zero-point motion are left out. Allowing for those, in our tests CAM-B3LYP's gaps were 1 to 3 eV too wide in semiconductors and main-group oxides, and LC-ωPBE's 4 to 5, reaching 5 and 7 with partly filled d shells. CAM-B3LYP was within about 1 eV in alkali halides and alkaline-earth fluorides. The DFT code gives the levels and the moments. Our own scripts find the band edges, taking levels between the k-mesh's points from a like hybrid of shorter range."}, "notes": ["The DFT code calculated the crystal as relaxed in r²SCAN+rVV10, with no atom moved, in CAM-B3LYP, which has 19% exact exchange at short range and 65% at long range, with parameters fitted to molecules."], "structure": {"cell": {"a": 8.232, "b": 4.932, "c": 9.921}, "sites": [["Ba", "4c", 0.2487, 0.25, 0.1199], ["Br", "4c", 0.0292, 0.25, 0.8294], ["Br", "4c", 0.1438, 0.25, 0.4312]], "relaxed_in": "r²SCAN+rVV10", "starting_structure": "a measured one from the Crystallography Open Database"}, "values": {"band_gap_by_CAM-B3LYP_in_eV": 8.3}, "notes_on_the_results": {"notes": ["Band gap (CAM-B3LYP): 8.30 eV, direct, at Γ. r²SCAN+rVV10's own gap is 4.66 eV, and direct."]}, "run_times": {"this_calculation": ["CAM-B3LYP single point (12 atoms, 16 k-points): 24 s on 16 vCPUs (AMD EPYC).", "The DFT code, double-range-separated hybrid single point with band energies (12 atoms, 16 k-points, bands at 5 k-points): 2.5 min on 16 vCPUs (AMD EPYC).", "Together these used 46 vCPU-minutes."]}}